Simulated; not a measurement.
{"step": "MoO2(acac)2* → MoO(acac)2* + O*", "covered_by": "CH3*, 10 in the cell, or 5.7 a nm²", "abbreviations": {"acac": "acetylacetonate, C5H7O2"}, "face": "Mo(110)", "about": "Part of a network of reactions for the thermal atomic layer deposition of Mo on itself. The slab was cut from the crystal at rev-vdW-DF2's lattice (a = 3.149 Å), and is 6.7 Å thick, with its lowest 50% of atoms held. In rev-vdW-DF2's tests of this slab with Cl, CO and an adatom, a finer k-mesh than the energies' moved an energy of adsorption by up to 0.03 eV (1.5%), a wider cell (where the site was the same) by 0.02 eV (0.8%), and more held layers by 0.02 eV (0.9%), where the percentages are of those energies' mean size. ", "method": "Plane-wave PAW DFT in our DFT code. rev-vdW-DF2 made the structures and vibrations, from starts that learned potentials proposed, and r²SCAN+rVV10, optB88-vdW and RPBE are single points on those structures. optB88-vdW is close kin to rev-vdW-DF2, so their agreement shows little. RPBE has no dispersion, so it binds large fragments too weakly, to the slab and to each other. A star marks what is adsorbed. Energies are electronic, with no zero-point energy unless they say so. PET-MAD ran with D3 dispersion. The slab is Mo100, with its lowest 50 atoms held, in a cell of 1.75 nm² by 25 Å, with a dipole correction. Its k-mesh is 2×2 shifted for structures and 3×3 for energies, which are extrapolated from a Gaussian smearing of 0.2 eV. Each energy had a search for lower electronic states. rev-vdW-DF2's also tested for a magnet, and the other methods have spin only where it found one. In a bond or a structure the slab's atoms are marked (s) and the layer's (l), and z is from the slab's highest atom under the layer alone. Atoms count as bonded within 1.22 times the sum of their covalent radii plus 0.1 Å, and hollows of different stacking aren't told apart. Wavenumbers are with the slab held still, so by the reduced mass the stretch of a bond to one of its atoms is too low, by up to about half where that atom is much the lighter. The layer is held still too, so the stretch of a heavy atom's bond to one of its light atoms can be several times too low. The layer's copies are spectators, and whatever the equation names is added to them. Every structure has that same count, which stay whole on the slab but are arranged anew, and its energy is taken against the layer alone, as its own search arranged it, which needn't be the lowest way. What is added can squeeze the spectators into the rest of a small cell, which can cost more than on a wide face at this coverage. Only a metal atom that is added, bare or in a complex, may bond to spectators, and not if one of its ligands is their like. Any other bond to one counts as another species, and so as another step. Whether such a layer would form, or last at a process's temperature, isn't tested here. Each reactant and product is at its lowest found, in a cell of its own with the whole layer. But MoO2(acac)2* was sought by landing the free molecule, so a lower form may lie behind a barrier. A path may pass through such a form, and the values still count from the given one.", "the_layer_alone_in_rev-vdW-DF2": {"copies_by_their_bonds": {"C to 3 Mo; H to 1 Mo": 10}}, "search": "The learned potential PET-MAD began 18 scans and 40 guesses with the bonds half made, tried tops in 64 further arrangements of the spectators, and refined the lowest. DFT tried 4 of its lowest paths, and a lower one may exist. Moves between sites, of the spectators too, are taken to be faster than the step.", "known_errors": ["Against 15 barriers of small molecules on Ru, Rh, Ir and NiAl, derived from measurements (three are those of functionals that match molecular beams, one of them RPBE), the mean absolute error was 0.41 eV (46% of the mean size) in rev-vdW-DF2, 0.50 (55%) in r²SCAN+rVV10, 0.35 (39%) in optB88-vdW and 0.16 (18%) in RPBE. On average rev-vdW-DF2 put the 7 from the gas 0.56 eV (77%) too low, the 5 splittings on the surface 0.29 eV (31%) too low and the 3 recombinations 0.28 eV (22%) too high. In rev-vdW-DF2, 29 differences between them of over 0.2 eV (0.87 on average) were 58% off, and 86% had the right sign. So rev-vdW-DF2 missed our pass mark (0.2 eV and 25%, with differences under 50% off and 85% right in sign). RPBE met it. Trends between faces are barely tested. No measured case had a halogen, a precursor or a large ligand, or was on Mo or a silicide.", "In all 26 whole reactions that were checked against tabulated enthalpies (of metal halides, carbonyls and RuO₄), all four methods put the way from the gaseous precursor to the film too far uphill, by a mean 1.6 to 1.9 eV a molecule (47% to 57% of the mean size). Their spread doesn't show this error, and how it's shared among the steps is unknown.", "That check is of clean faces. Among spectators only two values were checked, water's binding among O on Ru and CO's barrier to burning among O on Rh (with 0.44 of a layer, against the measured 0.5), and the mean absolute error was 0.18 eV (20% of the mean size) in rev-vdW-DF2, 0.33 (37%) in r²SCAN+rVV10, 0.18 (21%) in optB88-vdW and 0.27 (30%) in RPBE. These are too few for a pass.", "A lower arrangement may exist. A fragment that is no step's reactant has seldom had such a start.", "Of 161 random states and tops on covered faces, a search twice as long from another seed found one lower by over 0.1 eV for 29 (18%), by 1.12 eV at most, and only a higher one for 25. It found one for 1 of the 2 that had none.", "In 14 random cases with no spin in the narrower cells, VASP's r²SCAN+rVV10 gave the saddles' heights over their two ends within 0.008 eV of this program's on average (1.0% of their mean size), and 0.04 eV at worst."], "outcome": "On the lowest proposed path DFT found no saddle, and its products relaxed straight back to the reactants. The path may rise further, so the barrier is a lower bound for it. The top is no stationary point: DFT relaxed it with its reacting coordinates held where PET-MAD's path was highest, and with springs on any other bond within the adsorbate that was about to part.", "top_above_the_reactants_eV": {"covered": {"rev-vdW-DF2": 0.28, "r²SCAN+rVV10": 0.26, "optB88-vdW": 0.33, "RPBE": 0.36, "range": "0.10 eV, 33% of their mean size (0.07 eV without RPBE)"}}, "top_above_the_free_molecule_eV": {"covered": {"rev-vdW-DF2": -3.59, "r²SCAN+rVV10": -4.08, "optB88-vdW": -3.82, "RPBE": 0.21, "range": "4.29 eV, 147% of their mean size (0.49 eV without RPBE)", "signs": "differ, but only by RPBE's"}, "clean": {"rev-vdW-DF2": -5.81, "r²SCAN+rVV10": -6.43, "optB88-vdW": -5.75, "RPBE": -2.28}}, "entrance": "PET-MAD pressed the molecule through the layer onto the slab and lifted it off in several ways, and DFT relaxed only the highest point of the lowest one or two, with the height of its centre held and springs that keep its bonds from stretching far, which can raise it. A point whose layer then moved by over 0.8 Å is passed over, so the easiest way in may be lower. It lay 4.0 Å from the slab, and at -0.63 eV against the free molecule in rev-vdW-DF2. So no clear barrier over the gas was seen, but the potential may hide one further in.", "rates": {"about": "By transition-state theory, at kT/h over the highest in free energy of the top and the two sides, with no tunnelling, diffusion or count of equivalent paths. Where two fragments meet, a constant is per site, and is to be multiplied by both coverages. The adsorbate's atoms vibrate harmonically on a rigid slab, with imaginary modes and those under 50 cm⁻¹ raised to that, which understates the entropy of what is loosely bound. They leave out the layer's own vibrations and the entropy of its arrangements. The products apart have no energy here, so no rise to them is counted.", "°C": [200, 300, 400], "forward": {"rev-vdW-DF2_zero_point_change_to_the_top_eV": -0.02, "rev-vdW-DF2_prefactor_over_the_top_at_300_°C_per_s": "2.7e+12", "log10_rate_constant_per_s": {"rev-vdW-DF2": [9.6, 10.1, 10.4], "r²SCAN+rVV10": [9.9, 10.3, 10.7], "optB88-vdW": [9.0, 9.6, 10.1], "RPBE": [8.7, 9.4, 9.9], "range": [1.2, 0.9, 0.8], "range_without_RPBE": [0.9, 0.7, 0.6]}}, "from_the_gas": {"about": "Of an ideal gas that is trapped at every collision, and then either leaves or takes this step, on 15 sites a nm². It assumes a free way to where the path begins, which may be a ready hole in the layer, so the real chance may be orders of magnitude lower.", "collisions_per_site_and_s_at_10_Pa": [4500.0, 4100.0, 3700.0], "log10_chance_per_collision_if_the_way_in_is_free": {"rev-vdW-DF2": [0.0, 0.0, 0.0], "r²SCAN+rVV10": [0.0, 0.0, 0.0], "optB88-vdW": [0.0, 0.0, 0.0], "RPBE": [-12.0, -11.6, -11.3], "range": [12.0, 11.6, 11.3], "range_without_RPBE": [0.0, 0.0, 0.0]}}}, "in_rev-vdW-DF2": {"apart": {"MoO2(acac)2*": "Mo to 4 Mo; C to 2 Mo; H to 1 Mo; C to 1 Mo; O to 1 Mo; O to 3 Mo (×2)"}, "along_the_path": {"before": {"eV_against_the_top_on_the_structures_mesh": -0.19, "parting_Mo1–O30_Å": 2.26, "bonded": "Mo to 4 Mo; C to 1 Mo (×2); C to 3 Mo; H to 1 Mo; O to 1 Mo; O to 3 Mo (×2)"}, "top": {"eV_against_the_top_on_the_structures_mesh": 0.0, "parting_Mo1–O30_Å": 2.83, "bonded": "Mo to 4 Mo; C to 1 Mo (×2); C to 2 Mo; H to 1 Mo; O to 1 Mo; O to 3 Mo (×2)"}}, "at_the_top": {"bonds_to_the_slab_Å": {"Mo1–Mo(s)": [2.66, 3.03, 3.09, 3.14], "C8–Mo(s)": [2.33], "C10–Mo(s)": [2.38, 2.44], "C11–Mo(s)": [2.53], "H13–Mo(s)": [2.03], "O15–Mo(s)": [2.05], "O30–Mo(s)": [2.04, 2.06, 2.09], "O31–Mo(s)": [2.03, 2.12, 2.17]}, "own_bonds_Å": {"C2–C6": 1.51, "Mo1–O7": 2.03, "C6–O7": 1.29, "C6–C8": 1.41, "C8–C10": 1.49, "C10–C11": 1.52, "C11–H13": 1.15, "Mo1–O15": 2.19, "C10–O15": 1.41, "C16–C20": 1.5, "Mo1–O21": 2.06, "C20–O21": 1.29, "C20–C22": 1.4, "C22–C24": 1.4, "C24–C25": 1.5, "Mo1–O29": 2.05, "C24–O29": 1.29, "Mo1–O31": 2.14}, "bader_charge_e": -2.68, "bader_charges_e": {"Mo1": 1.55, "C2": 0.02, "C6": 0.72, "O7": -1.11, "C8": -0.2, "C10": 0.21, "C11": -0.04, "O15": -1.06, "C16": 0.02, "C20": 0.72, "O21": -1.12, "C22": -0.05, "C24": 0.71, "C25": 0.02, "O29": -1.12, "O30": -1.08, "O31": -1.11}, "work_function_eV": {"the_layer_alone": 3.5, "with_it": 3.29}, "wavenumbers_cm-1": "20 47 49 68 88 106 115 122 125 131 154 174 179 200 210 219 229 239 246 252 269 275 295 297 315 374 381 386 419 422 430 441 449 485 522 524 531 532 572 575 634 649 663 751 774 825 903 929 932 944 987 994 997 1005 1009 1012 1032 1049 1126 1173 1192 1270 1295 1341 1344 1346 1360 1368 1396 1401 1409 1418 1418 1422 1432 1459 1488 1514 1529 2370 2936 2936 2938 2950 2992 2998 2999 3025 3037 3045 3046 3063 3110", "to_the_nearest_spectators_Å": ["O29–H(l) 1.97", "H9–H(l) 2.08", "H13–H(l) 2.08"], "structure_Å": "Mo1 0.00 0.00 2.25; C2 1.46 3.63 4.16; H3 0.99 3.65 5.16; H4 2.46 3.18 4.27; H5 1.56 4.66 3.81; C6 0.60 2.80 3.24; O7 0.72 1.53 3.38; C8 -0.30 3.43 2.36; H9 -0.39 4.51 2.55; C10 -1.57 2.81 1.88; C11 -2.80 3.45 2.51; H12 -2.56 4.40 3.02; H13 -3.67 3.71 1.81; H14 -3.25 2.74 3.21; O15 -1.65 1.41 1.99; C16 -2.95 -1.24 5.25; H17 -3.35 -0.22 5.37; H18 -2.92 -1.74 6.22; H19 -3.65 -1.78 4.60; C20 -1.60 -1.19 4.59; O21 -1.54 -0.46 3.53; C22 -0.50 -1.89 5.10; H23 -0.65 -2.48 6.01; C24 0.77 -1.88 4.54; C25 1.88 -2.69 5.14; H26 2.07 -3.58 4.50; H27 1.63 -3.04 6.15; H28 2.81 -2.11 5.16; O29 1.11 -1.21 3.48; O30 0.14 -2.65 1.26; O31 1.91 0.10 1.30; Mo(s) 1.64 -1.68 0.17; Mo(s) 0.74 0.97 -0.11; Mo(s) -1.14 -1.69 0.00; Mo(s) -1.97 0.86 0.04; Mo(s) -0.10 3.45 0.04; Mo(s) -2.82 3.49 -0.02; Mo(s) -0.11 -4.33 0.08; Mo(s) 3.52 0.82 0.03; H(l) 2.45 -2.16 2.40; H(l) -0.55 6.51 2.01; H(l) -5.30 4.77 2.55"}}, "notes": ["The two faces' tops are bound in unlike ways, so their difference includes a change of path."], "doubts": ["Some of these results are doubtful; see the notes after them."], "notes_on_the_results": {"doubts": ["In rev-vdW-DF2 1 of 4 starts of MoO2(acac)2* on the clean face didn't stay as they were. The lowest of those became MoO(acac)2* + O*, 0.04 eV below the given state, which may be short-lived."]}, "run_times": ["a search for a fragment's layers with the learned potential PET-MAD (188 atoms): 8,677 s on 16 vCPUs (Intel Xeon).", "anneals by molecular dynamics, and relaxations with a learned potential, and not DFT (140 atoms): 128 s on one shared H100.", "relaxations with a learned potential, and not DFT (140 atoms): 3 s on one shared H100.", "rev-vdW-DF2 relaxation of a slab in our DFT code, 4 runs (140 atoms): 132 to 286 s each on 16 vCPUs (AMD EPYC, Intel Xeon).", "rev-vdW-DF2 single point on a slab in our DFT code, with a search for lower electronic states, 3 runs (140 atoms): 81 to 1,208 s each on 16 vCPUs (AMD EPYC, Intel Xeon).", "a search for a fragment's poses with the learned potential PET-MAD (131 atoms): 2,301 s on 16 vCPUs (AMD EPYC).", "a search for a step's saddles with the learned potential PET-MAD, 2 runs (131 to 171 atoms): 2,551 to 5,380 s each on 16 vCPUs (AMD EPYC, Intel Xeon).", "a search for a fragment's poses among spectators with the learned potential PET-MAD (171 atoms): 2,183 s on 16 vCPUs (Intel Xeon).", "rev-vdW-DF2 search for a saddle and its ends in our DFT code, with the learned potential PET-MAD choosing the steps (171 atoms): 8,400 s on 16 vCPUs (Intel Xeon).", "r²SCAN+rVV10 single point on a slab in our DFT code, with a search for lower electronic states, 2 runs (140 to 171 atoms): 502 to 563 s each on 16 vCPUs (AMD EPYC, Intel Xeon).", "optB88-vdW single point on a slab in our DFT code, with a search for lower electronic states, 2 runs (140 to 171 atoms): 108 to 190 s each on 16 vCPUs (AMD EPYC).", "RPBE single point on a slab in our DFT code, with a search for lower electronic states, 2 runs (140 to 171 atoms): 133 to 157 s each on 16 vCPUs (AMD EPYC).", "a run of our DFT code that needed more memory (171 atoms): 612 s on 16 vCPUs (Intel Xeon).", "rev-vdW-DF2 single point on a slab in our DFT code, with a search for lower electronic states (171 atoms): 402 s on 32 vCPUs (AMD EPYC).", "rev-vdW-DF2 force constants of an adsorbate by finite differences in our DFT code, 6 runs (171 atoms): 1,096 to 3,152 s each on 16 vCPUs (AMD EPYC, Intel Xeon)."]}